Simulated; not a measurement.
{"formula": "SmOs2", "space_group": "P6_3/mmc", "property": "Mössbauer parameters", "of": {"nucleus": "189Os"}, "method": {"name": "r²SCAN", "program": "our DFT code", "known_error": "These runs use's own PAW data, which differ from the ground state's."}, "notes": ["The parameters are for atoms at rest. Velocities are for the γ ray of 36.2 keV. The coupling is eQVzz, for the ground level's tabulated quadrupole moment Q of +860 mb (Stone, IAEA, INDC(NDS)-0833, 2021). A site's number counts its element's sites in the structure's order.", "The isomer shift is against a source of ¹⁸⁹Ir, from the density at the nucleus by a straight line that is fitted to the measured shifts of 5 sites. So few sites, none of them in an alloy, make the known error itself unsure, and three of them are complex ions, which we calculated in salts of our own choice. We haven't compared this nucleus's calculated couplings with measured ones. Any hyperfine field from the 4f moments of Sm is left out.", "Spin–orbit coupling is left out, which can move the gradients at and beside Os. In our tests it moved some heavy elements' by next to nothing, and Bi's in Bi₂Se₃ by over half.", "The remaining notes are on the crystal's structure and ground state.", "Sm is calculated as trivalent, with its 4f electrons held in the core, so their moment and levels are left out. Its PAW file is pslibrary's, regenerated with an added f projector that was set by agreement with VASP.", "The ground state's values with spin–orbit coupling are our DFT code's without it, plus the changes that VASP finds in r²SCAN, since our DFT code can't add it with our PAW files that hold 4f electrons in the core."], "caution": "The crystal's structure or ground state is in some doubt; see the notes after the results.", "values": {"sites": {"Os1": {"isomer_shift_mm_per_s": -1.07, "quadrupole_coupling_mm_per_s": -15.65, "Vzz_1e21_V_per_m2": -22.0, "asymmetry": 0, "Vzz_axis": "along c"}, "Os2": {"isomer_shift_mm_per_s": -1.57, "quadrupole_coupling_mm_per_s": -11.86, "Vzz_1e21_V_per_m2": -16.7, "asymmetry": 0.07, "Vzz_axis": "at right angles to c"}}, "mean_isomer_shift_mm_per_s": -1.45}, "structure": {"cell": {"a": 5.298, "c": 9.058}, "sites": [["Sm", "4f", "1/3", "2/3", 0.065], ["Os", "2a", 0, 0, 0], ["Os", "6h", 0.83, 0.66, 0.25]], "relaxed_in": "r²SCAN", "starting_structure": "a calculated one from the Materials Project"}, "ground_state": {"method": "r²SCAN", "program": "our DFT code", "energy_above_hull_meV_per_atom": 0, "magnetic_order_without_4f_moments": "none"}, "notes_on_the_results": {"notes": ["By Löwdin's projections in our DFT code, Os1's d orbitals hold 7.00 electrons, and dxy + dx²−y² − (dxz + dyz)/2 − dz² is +0.23, with z along the axis of Vzz; Os2's d orbitals hold 6.93 electrons, and dxy + dx²−y² − (dxz + dyz)/2 − dz² is +0.24, with z along the axis of Vzz. These counts move charge from anions to cations, so they compare only between sites with like neighbours, and to about 0.03 electron. A positive imbalance makes Vzz more positive, but uneven p orbitals, which aren't counted, often outweigh it.", "The remaining notes are on the crystal's structure and ground state.", "Learned potentials relaxed some other structures of this formula and put them higher, and DFT didn't calculate them, so one may still be lower."]}, "run_times": {"this_property": ["Our DFT code, r²SCAN single point with electric field gradients (12 atoms, 1,008 k-points): 97 s on 4 vCPUs (Intel Xeon).", "Our DFT code, r²SCAN single point with electric field gradients on a coarser k-mesh as a check (12 atoms, 600 k-points): 66 s on 4 vCPUs (Intel Xeon).", "Our DFT code, r²SCAN single point (12 atoms, 600 k-points): 31 s on 4 vCPUs (AMD EPYC).", "Together these used 13 vCPU-minutes."]}}